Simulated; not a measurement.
{"film": "amorphous In–Ga–Zn oxide (In:Ga:Zn = 1:1:2)", "defect": "an oxygen vacancy", "method": "Plane-wave PAW DFT in VASP 6.6.1, with the potentials In_d, Ga_d_GW, Zn, O and H, at 450 eV, in a periodic amorphous cell of about 72 metal atoms, made self-consistent at the one k-point (¼, ¼, ¼). Each run begins with a rough one in PBEsol, which in a charged cell gives a BRMIX warning, as it starts from neutral atoms. Every run is a single point at a structure that r²SCAN relaxed in our DFT code, in a cell that a learned potential had quenched. A defect's structure is a minimum from a search about one site. It needn't be the lowest there, nor its charge the stable one. The cell has one defect for about 100 O, and a uniform background cancels any charge. Its O are matched to the perfect film's by the least movement, which also names any vacant site, and a distance from the defect is from the nearest of that site and its H. The O K edge is the absorption of X-rays by one O's 1s electron, in the dipole approximation, as the mean of three polarisations. The cell is made self-consistent, without spin, with a whole 1s electron or half of one taken from that O and from the cell, in the meta-GGA r²SCAN or LAK. With that density held, the empty levels are found at four special k-points. A line's energy is its level, plus the cost in total energy of the whole hole in the same functional, plus one constant for each method, which puts crystalline ZnO's highest peak at 537.6 eV, the median of seven published spectra, which span 1.1 eV. Lines are Gaussians, 1 eV wide at half height, and there are no vibrations or excitations of a second electron. Everything is for 528 to 548 eV. The edge is where the cross-section first reaches 0.25 Mb, the mean energy is weighted by it, and a peak is a maximum that stands out by 3% of the highest. An initial-state shift is the depth of r²SCAN's 1s level with no hole, less the mean in the perfect cell. For that, the levels of the half of the atoms that lie furthest from the defect are aligned with the perfect cell's. The O is the hydroxyl's, or at a vacancy the one within 4 Å whose level the vacancy changes most, up or down. It's compared with the O at the same site of the perfect film. A film's spectrum would be the mean over all its O. In, Ga and Zn count as bonded to O within 2.65, 2.35 and 2.5 Å, and to H within 2.45, 2.2 and 2.25, and H to O within 1.3.", "film's_making": "The film is modelled by 8 cubic, periodic and stoichiometric cells of 162 atoms, with no surface and no hydrogen of their own. A learned potential cooled each from a melt, at 30 K/ps from 1,900 to 700 K, at no pressure. Most compositions were cooled more slowly, but those like this one then tend to crystallise. r²SCAN relaxed the cells to zero pressure, though a cube keeps a shear stress of about 1 GPa, and aged them: it put a vacancy (neutral, and +2) or a proton at each O, or a hydride beside each metal atom, relaxed, undid that and relaxed again, and kept any form that was over 0.04 eV lower with no O–O or metal–metal bond. A wider search can still find lower ones. A sputtered or ALD film isn't made so, and its structure may differ.", "known_errors": "At three sites in r²SCAN with a whole hole, a 3×3×3 mesh in place of the four k-points changed the cross-section by 1% on average, and moved the edge and peaks by at most 0.1 eV, though a faint peak can come or go. No larger cell was tried, and no second code has repeated a spectrum.", "lab_check": "Six measured peaks of crystalline β-Ga₂O₃, In₂O₃ and Mg(OH)₂ were compared with our nearest ones. On the scale that we had fixed beforehand, from the highest peaks of ZnO and MgO, r²SCAN's with a whole hole were 1.0 eV off on average, or 30% of the peaks' spacing, which misses our bar of 15%. That matched different peaks of MgO, so after seeing the spectra we set the scale here on ZnO alone. On it the miss is 0.5 eV (15%) with a whole hole in either functional, which is no fresh test. Half a hole does as well on the oxides, but gives no separate first peak in the hydroxide. The heights weren't checked, and we found no measured spectrum of a film like these or of a defect.", "series": "O K edges: oxygen vacancies in amorphous In–Ga–Zn oxide (In:Ga:Zn = 1:1:2)", "cell": {"name": "cell 1, site 132", "atoms_with_no_defect": "In18 Ga18 Zn36 O90", "side_Å": 12.81, "film's_density_g/cm³": 5.67}, "charge": "0", "metals_about_the_vacant_site_in_the_perfect_film": "Ga2Zn", "atoms_within_4_Å_of_the_defect_or_described_below,_by_their_numbers_in_this_cell,_xyz_in_Å": "the vacant site: 0.00 0.00 0.00; Ga 22: 0.88 -1.05 -0.21; Ga 18: 0.22 1.31 -0.44; Zn 64: -1.81 -0.95 0.47; O 101: -0.46 -2.38 -0.16; O 151: 1.58 -1.38 1.55; O 95: -1.49 -0.03 2.16; O 113: 0.11 2.63 0.86; O 123: -1.02 2.02 -1.73; O 158: 1.47 -1.41 -2.02; O 141: 1.84 1.83 -1.28; O 74: -2.90 0.29 -0.60; In 14: 0.59 -0.31 3.04; Zn 51: -2.10 0.31 -2.36; Zn 63: 2.68 0.18 -2.11; In 3: -1.36 2.28 2.30; O 127: 3.52 -0.02 -0.33; Zn 68: -2.74 2.34 -0.73; O 147: 0.20 1.61 3.62", "O": "atom 101", "is": "the most changed O within 4 Å", "neighbours_(and_how_many_O_each_metal_has)": "Ga at 1.89 Å (3 O), Zn at 1.98 Å (4 O), Zn at 2.07 Å (4 O), In at 2.27 Å (6 O)", "from_the_defect_Å": 2.43, "in_the_perfect_film": "Ga at 1.88 Å (5 O), Zn at 1.92 Å (4 O), In at 2.10 Å (5 O)", "moved_from_there_Å": 0.49, "initial-state_shift_in_r²SCAN_eV": 0.45, "of_which_the_change_from_the_perfect_film_eV": 0.75, "absorption_in_the_perfect_film": {"cross-section_in_Mb_at_every_0.5_eV_from_528_eV": {"r²SCAN, whole hole": "0.00 0.00 0.00 0.00 0.01 0.03 0.08 0.19 0.38 0.65 0.89 0.90 0.81 0.69 0.61 0.65 0.66 0.56 0.51 0.53 0.57 0.55 0.59 0.76 0.81 0.68 0.62 0.63 0.58 0.49 0.47 0.54 0.59 0.55 0.45 0.38 0.36 0.35 0.34 0.36 0.36", "r²SCAN, half a hole": "0.00 0.00 0.00 0.00 0.02 0.06 0.13 0.24 0.42 0.67 0.84 0.89 0.90 0.80 0.74 0.76 0.70 0.63 0.61 0.65 0.64 0.58 0.64 0.78 0.80 0.75 0.79 0.81 0.72 0.62 0.65 0.71 0.73 0.64 0.54 0.49 0.45 0.42 0.42 0.42 0.40", "LAK, whole hole": "0.00 0.00 0.00 0.00 0.01 0.03 0.09 0.21 0.41 0.69 0.90 0.90 0.79 0.65 0.59 0.63 0.63 0.54 0.50 0.51 0.54 0.51 0.55 0.70 0.76 0.65 0.59 0.61 0.57 0.48 0.46 0.52 0.57 0.54 0.45 0.38 0.36 0.35 0.34 0.36 0.35"}, "peaks_in_eV_(and_Mb)": {"r²SCAN, whole hole": "533.2 (0.93), 535.8 (0.68), 539.8 (0.82), 544.1 (0.59)", "r²SCAN, half a hole": "533.8 (0.90), 537.7 (0.66), 539.8 (0.82), 541.4 (0.82), 543.8 (0.73)", "LAK, whole hole": "533.2 (0.92), 535.7 (0.65), 538.0 (0.54), 539.9 (0.77), 544.1 (0.57)"}, "edge_eV": {"r²SCAN, whole hole": 531.68, "r²SCAN, half a hole": 531.54, "LAK, whole hole": 531.61}, "mean_energy_eV": {"r²SCAN, whole hole": 538.95, "r²SCAN, half a hole": 539.16, "LAK, whole hole": 538.9}}, "absorption_with_the_defect": {"cross-section_in_Mb_at_every_0.5_eV_from_528_eV": {"r²SCAN, whole hole": "0.00 0.00 0.00 0.00 0.00 0.01 0.03 0.09 0.20 0.43 0.76 1.00 0.95 0.90 0.89 0.83 0.82 0.80 0.79 0.76 0.72 0.72 0.72 0.63 0.56 0.53 0.47 0.42 0.40 0.36 0.32 0.33 0.40 0.47 0.47 0.42 0.38 0.35 0.33 0.29 0.29", "r²SCAN, half a hole": "0.00 0.00 0.00 0.00 0.01 0.03 0.08 0.14 0.27 0.47 0.68 0.89 1.00 0.95 0.90 0.93 0.99 0.97 0.91 0.89 0.91 0.90 0.83 0.77 0.77 0.72 0.64 0.56 0.48 0.40 0.39 0.45 0.54 0.57 0.53 0.47 0.44 0.40 0.35 0.34 0.36", "LAK, whole hole": "0.00 0.00 0.00 0.00 0.00 0.01 0.04 0.10 0.22 0.48 0.80 0.97 0.91 0.90 0.86 0.81 0.79 0.76 0.75 0.71 0.69 0.70 0.68 0.58 0.53 0.51 0.46 0.42 0.39 0.35 0.31 0.32 0.39 0.46 0.45 0.41 0.38 0.35 0.31 0.28 0.29"}, "peaks_in_eV_(and_Mb)": {"r²SCAN, whole hole": "533.6 (1.01), 544.7 (0.48)", "r²SCAN, half a hole": "534.0 (1.00), 536.1 (0.99), 544.4 (0.57)", "LAK, whole hole": "533.5 (0.97), 544.7 (0.46)"}, "edge_eV": {"r²SCAN, whole hole": 532.14, "r²SCAN, half a hole": 531.94, "LAK, whole hole": 532.07}, "mean_energy_eV": {"r²SCAN, whole hole": 538.57, "r²SCAN, half a hole": 538.76, "LAK, whole hole": 538.53}}, "change_from_the_perfect_film_eV": {"edge": {"r²SCAN, whole hole": 0.46, "r²SCAN, half a hole": 0.4, "LAK, whole hole": 0.46}, "mean energy": {"r²SCAN, whole hole": -0.38, "r²SCAN, half a hole": -0.4, "LAK, whole hole": -0.37}}, "run_times": ["r²SCAN ground state, with core levels and field gradients, in VASP, 2 runs (161 to 162 atoms): 504 to 581 s each on 16 vCPUs (AMD EPYC, Intel Xeon).", "r²SCAN single point with a core hole, and its absorption at that density, in VASP, 2 runs (161 to 162 atoms): 1,191 to 1,794 s each on 16 vCPUs (AMD EPYC, Intel Xeon).", "r²SCAN single point with half a core hole, and its absorption at that density, in VASP, 2 runs (161 to 162 atoms): 1,495 to 2,280 s each on 16 vCPUs (AMD EPYC, Intel Xeon).", "LAK single point with a core hole, and its absorption at that density, in VASP, 2 runs (161 to 162 atoms): 1,878 to 3,123 s each on 16 vCPUs (AMD EPYC).", "LAK ground state, with core levels and field gradients, in VASP, 2 runs (161 to 162 atoms): 657 to 660 s each on 16 vCPUs (Intel Xeon)."]}